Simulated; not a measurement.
{"formula": "Mn(N2H5)Cl3·2H2O", "space_group": "P2_1/c", "property": "band gap", "method": {"name": "HSE06, without phonons or spin–orbit coupling", "program": "dft"}, "notes": ["Excitations within a partly filled d shell can absorb light far below this gap.", "Coordinates of k are in the reciprocal axes of the conventional cell.", "The remaining notes are on the crystal's structure and ground state.", "r²SCAN+U+rVV10 can choose the wrong magnetic order, or give one to a crystal that really has none."], "caution": "The crystal's structure or ground state is in some doubt; see the notes after the results.", "structure": {"cell": {"a": 5.433, "b": 13.735, "c": 11.071, "beta": 116.49}, "sites": [["N", "4e", 0.0193, 0.0157, 0.2853], ["N", "4e", 0.0185, 0.5751, 0.7196], ["H", "4e", 0.0763, 0.0651, 0.8845], ["H", "4e", 0.0898, 0.1279, 0.7572], ["H", "4e", 0.0937, 0.7091, 0.1311], ["H", "4e", 0.1198, 0.0009, 0.3866], ["H", "4e", 0.1825, 0.5284, 0.2369], ["H", "4e", 0.2063, 0.2162, 0.4753], ["H", "4e", 0.2469, 0.7467, 0.459], ["H", "4e", 0.2175, 0.5985, 0.7482], ["H", "4e", 0.3468, 0.6459, 0.4289], ["Mn", "4e", 0.222, 0.1517, 0.2401], ["O", "4e", 0.0879, 0.2275, 0.3791], ["O", "4e", 0.1846, 0.6824, 0.4191], ["Cl", "4e", 0.3392, 0.6127, 0.0555], ["Cl", "4e", 0.3551, 0.0504, 0.0947], ["Cl", "4e", 0.3911, 0.1885, 0.6944]], "relaxed_in": "r²SCAN+U+rVV10 (U = 1.7 eV on Mn)", "starting_structure": "a measured one from the Crystallography Open Database"}, "values": {"band_gap_eV": 5.57, "gap_type": "indirect, but nearly direct", "valence_top_at": "zone-boundary point k = (0.5, 0, 0)", "conduction_bottom_at": "Γ", "least_direct_gap_eV": 5.58, "least_direct_gap_at": "Γ", "sizes_of_the_largest_moments_within_atomic_spheres_μB": {"Mn": 4.26}}, "ground_state": {"method": "r²SCAN+U+rVV10", "program": "dft", "energy_above_hull_meV_per_atom": 83, "band_gap_eV": 4.63, "magnetic_order": "antiferromagnetic", "kind_of_order_is_decided_in_this_method": false}, "notes_on_the_results": {"notes": ["The remaining notes are on the crystal's structure and ground state.", "The magnetic order is undecided, since the lowest states are too close to rank with confidence.", "The gap depends on the order: in r²SCAN+U+rVV10 and on the same k-points, another state, with a net moment of 2.5 μB per formula unit, has a gap that is 0.20 eV narrower."], "on_the_method": {"known_error": "We have no test on such salts of divalent manganese, and in our tests on ten ionic halides without moments, to which it gave 4 to 6 eV, HSE06 was 1.1 to 2.6 eV narrower than the measured band gap."}}, "run_times": {"this_property": ["HSE06 single point with band energies (68 atoms, 8 k-points, bands at 4 k-points, spin-polarised): 2.2 min on 32 vCPUs (Intel Xeon)."]}}